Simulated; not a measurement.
{"formula": "RbSnP", "space_group": "P6_3mc", "property": "Mössbauer parameters", "of": {"nucleus": "119Sn"}, "method": {"name": "r²SCAN+rVV10", "program": "dft", "known_error": "In our tests its isomer shifts missed 27 measured ones by 0.12 mm/s on average, and its splittings were typically a quarter off, and too large for tin(II)."}, "notes": ["The parameters are for atoms at rest. Velocities are for the γ ray of 23.87 keV. The splitting has the sign of eQVzz, for the excited level's tabulated quadrupole moment Q of −132 mb (Stone, IAEA, INDC(NDS)-0833, 2021).", "The isomer shift is against CaSnO₃ or SnO₂, from the density at the nucleus by a straight line that is fitted to the measured shifts of 27 sites. How well it ranks similar crystals hasn't been tested.", "Spin–orbit coupling is left out, which can move the gradients at and beside Sn. In our tests it moved some heavy elements' by next to nothing, and Bi's in Bi₂Se₃ by over half."], "caution": "The crystal's structure or ground state is in some doubt; see the notes after the results.", "values": {"sites": {"Sn": {"isomer_shift_mm_per_s": 2.3, "quadrupole_splitting_mm_per_s": 1.45, "Vzz_1e21_V_per_m2": -17.5, "asymmetry": 0, "Vzz_axis": "along c"}}}, "structure": {"cell": {"a": 4.024, "c": 13.229}, "sites": [["Rb", "2b", "1/3", "2/3", 0], ["Sn", "2a", 0, 0, 0.2263], ["P", "2b", "1/3", "2/3", 0.3207]], "relaxed_in": "r²SCAN+rVV10", "starting_structure": "a calculated one, made by putting other elements into a structure from the Materials Project or the Crystallography Open Database and relaxing it with the learned potential PET-OMat"}, "ground_state": {"method": "r²SCAN+rVV10", "program": "dft", "energy_above_hull_meV_per_atom": 0, "magnetic_order": "none"}, "notes_on_the_results": {"notes": ["By Löwdin's projections, Sn's valence shell holds 1.58 s and 2.45 p electrons, of which the p orbital along the axis of Vzz holds 1.08 electrons, and the two across it 0.68 each on average. These counts move charge from anions to cations, so they compare only between sites with like neighbours, and to about 0.03 electron. In our tests such counts followed large changes of a gradient, but not always those of about 10%. In a few test crystals an s electron was worth about +3.6 mm/s of shift, and a p electron −0.4.", "The remaining notes are on the crystal's structure and ground state.", "At its size, the gap in r²SCAN+rVV10 is typically 20 to 40% too narrow, by our tests, and can be under half the real one."]}, "run_times": {"this_property": ["r²SCAN+rVV10 single point with electric field gradients (6 atoms, 243 k-points): 9 s on 4 vCPUs (AMD EPYC).", "r²SCAN+rVV10 single point (6 atoms, 243 k-points): 11 s on 4 vCPUs (AMD EPYC).", "Together these used 80 vCPU-seconds."]}}